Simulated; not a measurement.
{"formula": "Ag2CuTaS4", "space_group": "Pmn2_1", "property": "lattice thermal conductivity", "of": {"temperature_K": 600}, "method": {"name": "the phonons' Boltzmann equation with three-phonon, four-phonon and isotope scattering, and wave-like tunnelling between branches, on forces from r²SCAN", "program": "The DFT code, phono3py 4.13 and FourPhonon 1.3, with our own scripts for the force constants", "known_error": "In our tests near 300 K, some in PBEsol, crystals that were too anharmonic for this method or had imaginary modes came out at 0.3 to 4 times the measured value."}, "notes": ["Ag and Cu are ordered here on sites with like surroundings, over which a real sample may mix them at random. The conductivity is the ordered model's. Scattering by disorder is left out, so the disordered alloy's may be several times lower, above all where it mixes unlike masses.", "Wavevectors q are in the reciprocal axes of the conventional cell.", "The values leave out spin–orbit coupling.", "The remaining notes are on the crystal's structure and ground state.", "r²SCAN puts Cu's and Ag's filled d levels too high, so such a compound's gap is typically 0.6 to 1.1 eV too narrow, and can close."], "caution": "Some of these results are doubtful; see the notes after them.", "structure": {"cell": {"a": 7.599, "b": 6.883, "c": 6.627}, "sites": [["Ag", "4b", 0.2477, 0.183, 0], ["Cu", "2a", 0, 0.6635, 0.0159], ["Ta", "2a", 0, 0.333, 0.5264], ["S", "2a", 0, 0.3676, 0.1848], ["S", "2a", 0, 0.6333, 0.6731], ["S", "4b", 0.2473, 0.8293, 0.1214]], "relaxed_in": "r²SCAN", "starting_structure": "a calculated one from the Alexandria database"}, "values": {"conductivity_W_per_m_K": null}, "ground_state": {"method": "r²SCAN", "program": "dft", "energy_above_hull_meV_per_atom": 30, "magnetic_order": "none"}, "notes_on_the_results": {"notes": ["The conductivity isn't settled, since in displacements as large as thermal motion's at 600 K the cubic forces are 31.4% of the harmonic ones, and we trust force constants of the lattice at rest only up to 30%. The fitted force constants give no imaginary phonon.", "Its phonons' widths are on average 16.0% of their frequencies, counting none as over 100%, where we trust this perturbation theory only up to 8%. Without four-phonon scattering, whose calculated rates are unsure once they are so high, the mean width would be 8.9%. The solution itself came to 0.37 W/(m K), as a mean over directions. That and the figures below may be far off, and count as no values. In our tests, crystals that were too anharmonic mostly came out at 0.4 to 0.9 times their measured conductivities, but CuI at 4 times. The force constants were fitted to the forces in 86 randomly displaced supercells, with Born charges found by perturbation theory with r²SCAN.", "By direction, the solution came to 0.39 W/(m K) along a, 0.30 along b and 0.42 along c.", "The heat capacity is 1.87 MJ/(m³ K). In displacements as large as classical thermal motion's, the cubic forces are 31% of the harmonic ones. The strongest bonds set that figure, which says little of a loosely held atom. Over all the modes, most of which carry little heat, the phonons' widths are on average 16.0% of their frequencies, and would be 8.9% without four-phonon scattering. Four-phonon collisions make 39% of the scattering of those that carry the heat.", "Half of the heat is carried by phonons below 22 cm⁻¹, and nine tenths below 96, in a spectrum that reaches 430 and whose widest gap runs from 263 to 372. Half is carried by free paths of over 5.6 nm, in modes that hold 0.44% of the heat capacity. Half is carried by phonons that are faster than 1.3 km/s, and half by those that live longer than 4.4 ps. These medians follow whichever modes still carry the heat, so more scattering can raise them.", "By frequency, in steps of 25 cm⁻¹ from zero, the shares of the heat are 60, 12, 9, 10, 2, 0, 0, 1 and 0%, with 5% above 225. By branch, counted from the lowest at each wavevector, the first 6 carry 25, 31, 9, 2, 1 and 1%, and the other 42 together 30%.", "These are the 8 modes with the largest shares of the heat on this mesh of 441 wavevectors, each with its number of equivalent wavevectors, its frequency, speed and lifetime, and their joint share: branch 2 at q = (1/7, 0, 0), ×2, 10 cm⁻¹, 1.5 km/s, 32 ps, 4.3%; branch 2 at q = (0, 1/7, 0), ×2, 10 cm⁻¹, 1.5 km/s, 23 ps, 3.5%; branch 2 at q = (1/7, 1/7, 0), ×4, 14 cm⁻¹, 1.5 km/s, 14 ps, 3.3%; branch 2 at q = (1/7, 0, 1/9), ×4, 16 cm⁻¹, 1.7 km/s, 11 ps, 3.2%; branch 3 at q = (0, 1/7, 0), ×2, 23 cm⁻¹, 2.9 km/s, 5.2 ps, 2.9%; branch 2 at q = (1/7, 1/7, 1/9), ×8, 17 cm⁻¹, 1.5 km/s, 7.0 ps, 2.8%; branch 2 at q = (0, 1/7, 1/9), ×4, 14 cm⁻¹, 1.7 km/s, 9.2 ps, 2.7%; branch 1 at q = (1/7, 0, 1/9), ×4, 11 cm⁻¹, 1.4 km/s, 13 ps, 2.7%. The modes nearest Γ also stand for the longer waves that the mesh misses, so their shares, and those of the lowest frequencies, depend on the mesh. The four-phonon rates are sampled at random, so the lifetime and share of a mode that is scattered mostly that way can be far off.", "It would be 41% higher without four-phonon scattering, the same with one isotope of each element, and the same by relaxation times, which treat every collision as resisting the flow. Tunnelling between modes gives 54% of it, or 0.20 W/(m K), which is left out of the shares of the heat above. Our own correction for the longest sound waves, which phono3py's mesh samples poorly, gives 8% of the conductivity. In grains of 100 nm, whose walls scatter every phonon, it is 0.35 W/(m K), or 95% as much. That includes 0.20 W/(m K) of tunnelling, which was calculated again with the walls' scattering added to the modes' widths. Of the heat in those grains, tunnelling aside, half is carried below 23 cm⁻¹ and nine tenths below 99, and the lowest three branches carry 61%. With tunnelling, the conductivity within such a grain is 0.37 W/(m K) along a, 0.29 along b and 0.40 along c. Tunnelling isn't calculated again for the mean values without four-phonon scattering and with one isotope of each element, but is held at 0.20 W/(m K).", "By the fitted force constants, the lowest optical mode at Γ is 28 cm⁻¹, with 89% of its kinetic energy on Ag and 11% on S; and the lowest mode of the waves that double the cell, at q = (0, 1/2, 0), is 19 cm⁻¹, moving the atoms mostly along a, with 48% of its kinetic energy on Ag, 23% on Ta, 18% on S and 11% on Cu. Under 40 cm⁻¹ the fit can be off by tens of cm⁻¹, and can hide a weak instability. A mode can be low because its atoms are heavy, so these shares needn't show which atom is held most loosely.", "At 600 K its phonons are strongly damped. Heat then also shifts their frequencies, which is left out, and can change the value by a third or more.", "A separate calculation of its harmonic spectrum, by frozen waves, found no imaginary mode at its own wavevectors."]}, "run_times": {"this_property": ["Drawing of randomly displaced supercells: 2 s on 4 vCPUs (Intel Xeon).", "r²SCAN single point, 90 runs: from 7 s (48 atoms, 2×2×2 k-mesh) to 47 s (80 atoms, 2×2×2 k-mesh) on 16 vCPUs, summing to 28 min.", "r²SCAN DFPT permittivity and Born charges with their ground state (16 atoms, 48 k-points, further k-points of its own for the field's response): 40 s on 16 vCPUs (Intel Xeon).", "phono3py and FourPhonon, phonon Boltzmann transport with three-phonon scattering and randomly sampled four-phonon processes, after a fit of force constants to given forces (16 atoms, 441 three-phonon q-points): 3.6 min on 16 vCPUs (AMD EPYC).", "Together these used 8.6 vCPU-hours."]}}